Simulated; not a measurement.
{"formula": "LiSmP4O12", "space_group": "C2/c", "property": "effective masses", "method": {"name": "r²SCAN without spin–orbit coupling or phonons, as the bare bands' conductivity masses, averaged over each edge's carriers at 300 K", "program": "Our DFT code and BoltzTraP2 26.3.1"}, "notes": ["A carrier's mass is the harmonic mean over directions.", "The distance to the next band is the least at one k-point, among the states within 0.1 eV of the edge.", "A density-of-states mass gives the effective density of states at 300 K, and can lie under the conductivity mass where a band isn't parabolic.", "Real 4f levels, which are left out, can lie within the gap, and then take the place of a band edge.", "Coordinates of k are in the reciprocal axes of the conventional cell.", "The remaining notes are on the crystal's structure and ground state.", "Sm is calculated as trivalent, with its 4f electrons held in the core, so their moment and levels are left out. Its PAW file is pslibrary's, regenerated with an added f projector that was set by agreement with VASP.", "Sm's empty 4f level may really lie below the conduction band, and narrow the gap.", "The gap in r²SCAN is usually too narrow, unless a real 4f level lies inside it."], "caution": "Some of these results are doubtful; see the notes after them.", "values": {"electron_mass_mₑ": 0.55, "electron_masses_by_direction_mₑ": {"at 16° from the normal to the bc plane": 0.53, "along b": 0.54, "at 16° from c": 0.58}, "electron_density_of_states_mass_mₑ": 0.54, "effective_density_of_conduction_states_at_300_K_per_cm3": 9.9e+18, "conduction_bottom_at": "Γ", "distance_to_the_next_conduction_band_eV": 0.33, "hole_mass_mₑ": 31, "hole_masses_by_direction_mₑ": {"at 4° from the normal to the bc plane": 25, "at 4° from c": 27, "along b": 48}, "hole_density_of_states_mass_mₑ": 19, "effective_density_of_valence_states_at_300_K_per_cm3": 2.1e+21, "valence_top_at": "near k = (0, 0.23, 0)", "distance_to_the_next_valence_band_eV": 0.0}, "structure": {"cell": {"a": 16.391, "b": 7.043, "c": 9.709, "beta": 126.25}, "sites": [["Li", "4e", 0, 0.2042, 0.25], ["Sm", "4e", 0, 0.7017, 0.25], ["P", "8f", 0.1379, 0.0554, 0.1624], ["P", "8f", 0.1476, 0.3455, 0.5967], ["O", "8f", 0.065, 0.0047, 0.2022], ["O", "8f", 0.0724, 0.408, 0.4164], ["O", "8f", 0.1138, 0.2193, 0.0475], ["O", "8f", 0.1294, 0.3858, 0.7266], ["O", "8f", 0.1585, 0.1208, 0.5844], ["O", "8f", 0.2442, 0.083, 0.3443]], "relaxed_in": "r²SCAN", "starting_structure": "a measured one from the Crystallography Open Database"}, "ground_state": {"method": "r²SCAN", "program": "our DFT code", "energy_above_hull_meV_per_atom": 0, "magnetic_order_without_4f_moments": "none"}, "notes_on_the_results": {"on_the_method": {"known_error": "We have no test on bands as narrow as its holes', whose masses depend strongly on the functional, and whose real carriers often hop as small polarons."}}, "run_times": {"this_property": ["Our DFT code, r²SCAN single point with band energies, 5 runs (36 atoms, 24 k-points): from 16 s (bands at 40 k-points) to 62 s (bands at 320 k-points) on 16 vCPUs (AMD EPYC), summing to 3.1 min.", "Our DFT code, r²SCAN single point with band energies (36 atoms, 24 k-points, bands at 1 k-point): 16 s on 4 vCPUs (AMD EPYC).", "BoltzTraP2, band interpolation and Boltzmann transport (36 atoms, 14 bands, 293 irreducible k-points): 11 s on 4 vCPUs (AMD EPYC).", "Together these used 52 vCPU-minutes."]}}